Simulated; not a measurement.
{"material": "amorphous SiO₂/largely crystalline HfO₂ with an oxide layer of 75% Y and 25% Gd", "family": "dipole layers between amorphous silica and largely crystalline hafnia", "design": {"dopant": "Y", "codopant": "Gd", "share": 25}, "added_cations_1e14_per_cm2": {"Gd": 1.81, "Y": 5.44}, "method": "Learned potentials made this structure. NEP89 quenched the two films, and PET-MAD relaxed them, and then, with every mass set to 25 u, melted the middle of the stack at 5000 K, held it at 3200 K for 4.5 ps, cooled it to 1400 K in 9 ps and then to 100 K, and relaxed it. r²SCAN in VASP at 420 eV (PAW, Γ point, dipole correction) then relaxed it for up to 12 steps, towards 0.12 eV/Å. Atoms tagged 0 stayed where the potentials put them, and those tagged 2 moved as one body. A threshold shift is the vacuum step of a blank, which is the same stack with a layer of HfO₂, less this stack's. The learned potential is poor for open 4f shells, so it melted Y in place of Gd, and only the DFT relaxation tells the two apart. There Gd is trivalent, with its 4f electrons held in the core, so their levels are left out of the gap. Our DFT code has no PAW file of Eu, Gd or Yb with 4f in the core, so VASP calculated these cells. The undoped ones are our DFT code's.", "check_against_measurements": "This method missed its check: for six elements, differences between mean shifts were 0.32 V off, where 0.25 was allowed and predicting no change gives 0.44. That supports a large change's direction, and not its size. The other quantities are unchecked. Measured with Gd alone, in other stacks: about −0.35 V from a cap of unknown dose, though +0.11 V without the gate's silicon overlayer (Caraveo-Frescas et al., Applied Physics Letters, 2012). Measured with Y alone, in other stacks: −0.14 V for 0.1 nm of its oxide, and −0.22 V for 0.7 nm (Zheng et al., IEEE Transactions on Electron Devices, 2022).", "limits": "There is no silicon channel, gate metal or fixed charge, and the layer was put at the interface by hand. The potentials have no explicit long-range electrostatics. PET-MAD's energies favour large dipoles more than r²SCAN's do, so it probably exaggerates differences between layers. The slab's free faces can set its gap. The melt's height is fixed by an assumed volume for each oxide, which the added thickness mostly repeats.", "note": "This is one small glass. Its step scatters from glass to glass by 0.6 to 1.2 V, depending on the layer, so only the mean of many is a prediction. A state's shares are of its weight inside VASP's PAW spheres, and another division would give other shares.", "zero_of_the_shifts": "The blank only adds HfO₂ to HfO₂, which should shift nothing, yet its vacuum step lies 0.26 ± 0.05 V from that of the stack with no layer, for an unknown cause. So the zero of these shifts is unsure by about that much, and those from the blank were mostly more negative than the measured ones.", "threshold_shift_of_all_cells_V": {"mean": -0.417, "standard_error": 0.066, "cells": 128, "mean_from_the_stack_with_no_layer": -0.152}, "r2SCAN": {"vacuum_step_hafnia_less_silica_eV": -0.915, "slab_gap_eV": 4.458, "highest_filled_state_shares": {"O": 0.95, "Si": 0.0, "Hf": 0.05, "Y": 0.0, "Gd": 0.0}, "lowest_empty_state_shares": {"O": 0.15, "Si": 0.0, "Hf": 0.82, "Y": 0.01, "Gd": 0.01}, "threshold_shift_V": -0.23, "largest_force_left_eV_per_angstrom": 0.079, "dopants": {"Gd": {"effective_coordination_number": 5.36, "oxygen_bond_angstrom": 2.291, "share_of_its_oxygens_on_Si": 0.4, "share_of_its_oxygens_on_Hf": 0.6}, "Y": {"effective_coordination_number": 4.81, "oxygen_bond_angstrom": 2.239, "share_of_its_oxygens_on_Si": 0.48, "share_of_its_oxygens_on_Hf": 0.57}}, "Si_O_Si_bridges": 39, "oxygens_on_one_Si": 18, "O_O_bonds": 0}, "structure_from_the_learned_potentials": {"cell_angstrom": [10.5, 10.5, 29.0], "elements": "O O O O O O O O O Si O O Si Si O Si Si Si O O O O O O O Si O O O O O Si O O O O O O O O O O Si Si Si O Si O O O Si O O O Si Si O O Si Si Si O Si O Si Si O O Si O Si Si O Hf O O Hf Hf Hf O O Hf Hf O O O O Hf O O O O Hf Hf Hf Hf Hf O O O O Hf Hf O O O Hf O Hf O O O Hf Hf O O Hf O O Hf O Hf O O O Hf Hf O O O O O O Hf O O O O O O O O O O O Y O O Y O O Gd O O Y O Y Y Y O O O O Gd", "tags": "01101110110101000101001000100111001000011100110111111101000100000100111121112212122111121122111111222112222212221121222222121221111122122212111111111111111111111111", "positions_angstrom": [[2.528, 2.356, 7.72], [2.957, 9.036, 10.176], [8.552, 9.939, 10.673], [9.384, 2.866, 5.447], [3.742, 1.726, 10.127], [3.855, 2.319, 14.721], [1.255, 0.917, 17.492], [5.701, 1.542, 8.105], [6.183, 2.052, 10.729], [1.755, 7.951, 9.844], [9.777, 0.232, 5.717], [2.101, 6.673, 10.778], [1.121, 2.605, 8.494], [2.471, 2.809, 13.984], [4.651, 5.591, 5.177], [5.046, 5.304, 8.332], [5.757, 1.38, 6.492], [9.179, 8.955, 9.608], [10.267, 6.33, 7.533], [1.412, 1.627, 14.597], [6.161, 8.542, 7.835], [0.676, 4.146, 8.337], [5.902, 10.243, 18.228], [8.3, 8.687, 6.165], [2.06, 7.514, 8.318], [2.782, 2.344, 6.101], [4.614, 10.186, 12.237], [6.246, 7.569, 5.392], [6.214, 5.723, 7.3], [7.979, 7.756, 9.466], [0.19, 8.371, 10.022], [0.323, 6.83, 13.404], [2.756, 3.814, 5.413], [6.211, 10.37, 6.018], [8.585, 9.414, 18.898], [10.495, 1.789, 7.652], [9.468, 9.701, 8.171], [2.093, 6.323, 6.008], [4.251, 1.66, 5.879], [5.684, 8.88, 10.384], [1.241, 2.198, 10.042], [7.426, 5.326, 11.627], [6.706, 8.83, 6.338], [8.045, 3.649, 6.034], [4.23, 9.034, 11.181], [7.729, 6.432, 15.092], [3.29, 5.213, 5.996], [4.007, 7.799, 12.247], [9.098, 2.714, 14.729], [5.314, 6.554, 9.385], [7.132, 9.177, 18.135], [5.224, 3.935, 9.27], [3.982, 5.188, 12.071], [9.967, 5.944, 12.356], [1.117, 7.121, 7.047], [8.864, 2.253, 13.163], [1.428, 1.684, 5.452], [7.371, 4.934, 5.205], [9.78, 4.975, 8.299], [2.387, 1.686, 11.097], [6.162, 5.963, 5.694], [6.855, 2.518, 6.057], [9.676, 9.382, 6.6], [8.59, 4.231, 7.473], [10.389, 1.69, 6.021], [6.356, 7.846, 9.269], [3.717, 4.89, 7.526], [0.492, 8.458, 6.355], [3.051, 6.44, 12.08], [9.38, 5.102, 9.874], [5.171, 2.265, 9.492], [8.97, 4.981, 11.46], [3.594, 9.154, 23.823], [3.856, 3.979, 18.448], [3.781, 4.544, 16.605], [7.342, 8.724, 16.635], [1.845, 2.754, 23.392], [1.846, 8.002, 23.39], [10.199, 1.502, 16.195], [7.097, 6.713, 23.759], [0.221, 8.009, 19.516], [3.594, 5.338, 22.292], [5.346, 8.002, 23.391], [8.94, 5.7, 18.142], [1.934, 4.213, 14.463], [5.522, 5.509, 18.168], [7.165, 5.579, 20.203], [0.099, 0.089, 22.292], [0.198, 0.487, 20.099], [3.751, 1.853, 18.133], [0.093, 3.904, 23.816], [5.344, 9.469, 22.003], [0.153, 4.305, 18.616], [5.265, 1.094, 19.53], [5.202, 6.776, 19.693], [0.801, 10.295, 13.491], [7.315, 4.259, 18.644], [3.577, 7.832, 19.313], [0.096, 6.715, 23.759], [3.597, 1.464, 23.765], [1.846, 4.218, 22.001], [4.672, 9.07, 14.186], [1.932, 1.272, 19.385], [8.848, 9.473, 21.999], [1.848, 1.491, 21.811], [8.849, 6.744, 21.805], [8.845, 2.752, 23.385], [0.096, 9.156, 23.817], [8.881, 0.964, 19.437], [7.093, 3.902, 23.812], [5.342, 1.49, 21.805], [7.097, 1.463, 23.756], [8.943, 7.165, 19.653], [1.836, 6.904, 19.652], [5.345, 6.741, 21.807], [8.745, 1.202, 17.46], [5.344, 2.752, 23.386], [8.845, 4.221, 21.998], [8.851, 1.493, 21.803], [0.095, 5.338, 22.29], [1.848, 6.74, 21.807], [7.096, 0.086, 22.29], [8.963, 3.144, 19.242], [3.596, 3.905, 23.818], [3.53, 0.284, 20.17], [7.095, 5.338, 22.29], [3.596, 0.087, 22.296], [0.074, 5.581, 20.216], [5.068, 0.088, 15.399], [7.154, 3.915, 16.643], [3.617, 5.324, 20.087], [5.701, 3.073, 19.151], [1.848, 9.466, 21.999], [8.847, 8.005, 23.387], [7.099, 0.622, 20.255], [3.595, 6.713, 23.762], [0.096, 1.463, 23.762], [5.343, 4.219, 21.996], [0.091, 6.393, 14.968], [7.096, 9.154, 23.816], [1.84, 3.265, 19.203], [4.29, 7.269, 15.148], [1.598, 5.769, 17.971], [6.818, 7.862, 19.122], [9.691, 0.937, 12.81], [6.897, 0.092, 11.813], [1.963, 6.631, 13.309], [5.888, 4.157, 14.197], [5.781, 5.714, 15.743], [6.697, 9.149, 13.595], [7.234, 1.886, 13.199], [9.055, 4.83, 15.599], [10.429, 8.403, 13.275], [2.634, 2.709, 12.356], [3.068, 0.723, 16.022], [9.183, 3.479, 12.132], [6.11, 2.284, 15.135], [5.809, 4.052, 12.029], [8.385, 8.518, 14.831], [10.486, 3.564, 16.794], [2.617, 9.678, 14.461], [1.829, 0.356, 11.829], [10.042, 10.259, 15.213], [2.333, 5.899, 15.642]]}, "structure_after_r2SCAN": {"cell_angstrom": [10.5, 10.5, 29.0], "elements": "O O O O O O O O O Si O O Si Si O Si Si Si O O O O O O O Si O O O O O Si O O O O O O O O O O Si Si Si O Si O O O Si O O O Si Si O O Si Si Si O Si O Si Si O O Si O Si Si O Hf O O Hf Hf Hf O O Hf Hf O O O O Hf O O O O Hf Hf Hf Hf Hf O O O O Hf Hf O O O Hf O Hf O O O Hf Hf O O Hf O O Hf O Hf O O O Hf Hf O O O O O O Hf O O O O O O O O O O O Y O O Y O O Gd O O Y O Y Y Y O O O O Gd", "tags": "01101110110101000101001000100111001000011100110111111101000100000100111121112212122111121122111111222112222212221121222222121221111122122212111111111111111111111111", "positions_angstrom": [[2.528, 2.356, 7.72], [2.96, 9.09, 10.119], [8.602, 9.949, 10.679], [9.384, 2.866, 5.447], [3.788, 1.748, 10.072], [3.996, 2.523, 14.582], [1.437, 1.179, 17.321], [5.701, 1.542, 8.105], [6.238, 2.123, 10.704], [1.776, 7.978, 9.825], [9.777, 0.232, 5.717], [2.185, 6.69, 10.72], [1.121, 2.605, 8.494], [2.59, 2.988, 13.874], [4.651, 5.591, 5.177], [5.046, 5.304, 8.332], [5.757, 1.38, 6.492], [9.201, 8.956, 9.609], [10.267, 6.33, 7.533], [1.567, 1.781, 14.495], [6.161, 8.542, 7.835], [0.676, 4.146, 8.337], [6.109, 10.612, 17.974], [8.3, 8.687, 6.165], [2.06, 7.514, 8.318], [2.782, 2.344, 6.101], [4.645, 10.289, 12.143], [6.246, 7.569, 5.392], [6.214, 5.723, 7.3], [7.996, 7.768, 9.456], [0.207, 8.36, 10.013], [0.409, 7.004, 13.295], [2.756, 3.814, 5.413], [6.211, 10.37, 6.018], [8.748, 9.714, 18.733], [10.495, 1.789, 7.652], [9.468, 9.701, 8.171], [2.093, 6.323, 6.008], [4.251, 1.66, 5.879], [5.699, 8.938, 10.322], [1.264, 2.216, 10.036], [7.458, 5.568, 11.562], [6.706, 8.83, 6.338], [8.045, 3.649, 6.034], [4.247, 9.126, 11.102], [7.808, 6.63, 14.931], [3.29, 5.213, 5.996], [4.07, 7.89, 12.168], [9.24, 2.82, 14.587], [5.327, 6.559, 9.387], [7.321, 9.516, 17.907], [5.252, 3.955, 9.262], [4.077, 5.275, 12.084], [10.016, 6.032, 12.35], [1.117, 7.121, 7.047], [8.983, 2.321, 13.045], [1.428, 1.684, 5.452], [7.371, 4.934, 5.205], [9.78, 4.975, 8.299], [2.456, 1.754, 11.053], [6.162, 5.963, 5.694], [6.855, 2.518, 6.057], [9.676, 9.382, 6.6], [8.59, 4.231, 7.473], [10.389, 1.69, 6.021], [6.372, 7.853, 9.267], [3.717, 4.89, 7.526], [0.492, 8.458, 6.355], [3.14, 6.522, 12.021], [9.402, 5.178, 9.854], [5.21, 2.291, 9.476], [8.982, 5.132, 11.423], [3.784, 9.526, 23.551], [4.036, 4.262, 18.25], [3.943, 4.752, 16.408], [7.572, 9.083, 16.412], [2.035, 3.125, 23.12], [2.036, 8.374, 23.118], [10.382, 1.71, 16.031], [7.287, 7.085, 23.487], [0.401, 8.286, 19.162], [3.784, 5.71, 22.02], [5.536, 8.373, 23.119], [9.111, 5.965, 17.905], [2.003, 4.383, 14.332], [5.693, 5.78, 17.931], [7.347, 5.927, 19.946], [0.289, 0.461, 22.02], [0.383, 0.825, 19.873], [3.935, 2.165, 17.928], [0.283, 4.276, 23.544], [5.534, 9.841, 21.731], [0.308, 4.6, 18.383], [5.454, 1.428, 19.299], [5.376, 7.082, 19.418], [0.943, 10.422, 13.429], [7.496, 4.559, 18.431], [3.747, 8.117, 19.008], [0.286, 7.086, 23.487], [3.787, 1.836, 23.493], [2.036, 4.59, 21.729], [4.764, 9.212, 14.066], [2.117, 1.601, 19.186], [9.038, 9.844, 21.727], [2.038, 1.863, 21.539], [9.039, 7.115, 21.533], [9.035, 3.123, 23.113], [0.286, 9.528, 23.544], [9.064, 1.289, 19.229], [7.283, 4.274, 23.54], [5.532, 1.862, 21.533], [7.287, 1.834, 23.484], [9.12, 7.476, 19.374], [2.008, 7.209, 19.388], [5.535, 7.112, 21.535], [8.908, 1.472, 17.272], [5.534, 3.124, 23.114], [9.035, 4.593, 21.726], [9.041, 1.865, 21.531], [0.285, 5.709, 22.018], [2.038, 7.112, 21.535], [7.286, 0.458, 22.018], [9.134, 3.447, 19.025], [3.786, 4.277, 23.546], [3.722, 0.612, 19.929], [7.285, 5.71, 22.018], [3.786, 0.459, 22.024], [0.256, 5.907, 19.964], [5.198, 0.254, 15.22], [7.313, 4.113, 16.476], [3.794, 5.655, 19.845], [5.882, 3.389, 18.949], [2.038, 9.838, 21.727], [9.037, 8.376, 23.115], [7.28, 0.959, 20.011], [3.785, 7.085, 23.49], [0.286, 1.835, 23.49], [5.533, 4.591, 21.724], [0.164, 6.67, 14.872], [7.286, 9.526, 23.544], [2.006, 3.576, 18.97], [4.417, 7.428, 15.006], [1.757, 6.035, 17.751], [6.956, 8.179, 18.835], [9.94, 1.117, 12.648], [6.914, 0.153, 11.724], [2.036, 6.776, 13.213], [6.137, 4.233, 14.035], [5.898, 5.844, 15.535], [6.747, 9.22, 13.447], [7.401, 1.828, 13.153], [9.177, 4.992, 15.33], [10.548, 8.57, 13.079], [2.706, 2.836, 12.248], [3.238, 0.913, 15.902], [9.101, 3.609, 12.045], [6.287, 2.38, 15.036], [5.913, 4.178, 11.91], [8.513, 8.662, 14.621], [10.641, 3.778, 16.608], [2.726, 9.806, 14.404], [1.988, 0.406, 11.788], [10.175, 10.449, 15.079], [2.445, 6.128, 15.51]]}, "run_times": ["melt and quench of 2 cells with the learned potential PET-MAD, 64 runs (164 atoms): 2,762 to 4,802 s each on 4 vCPUs (AMD EPYC, Intel Xeon).", "r²SCAN relaxation in VASP, 128 runs (164 atoms): 996 to 7,577 s each on 16 vCPUs (AMD EPYC, Intel Xeon).", "HSE06 single point in VASP, 4 runs (164 atoms): 1,537 to 2,194 s each on 16 vCPUs (AMD EPYC, Intel Xeon)."]}